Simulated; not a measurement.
{"formula": "BaLaCuTe2Se", "space_group": "Cmcm", "property": "orbital make-up of the electronic states", "method": {"name": "r²SCAN+rVV10, with Löwdin's projections of the states", "program": "our DFT code", "known_error": "In our tests on 61 crystals, our DFT code and VASP agreed within 0.05 eV on a centre and 1 point on a share nine times in ten, but another choice of orbitals often changes a share by 10 to 60% of itself, and typically moves a centre by 0.1 eV, or by 0.3 for an early metal's d and 0.7 for a metal's p."}, "notes": ["Our DFT code projects the states on free atoms' orbitals, made orthogonal by Löwdin's method, and our own script averages over energy, so counts and shares are approximate.", "A shell's centre is the mean energy of the middle 80% of its filled states, over all its element's atoms, and its marks are the means around their 10% and 90% points. Its count includes its share of the bonds, so a formally empty shell has one too.", "Energies are from the valence-band top, and states are counted down to −12 eV, or −17 for Ba 5p, La 5d, Te 5s, Te 5p and Se 4p. A shell may have gaps between its marks, so its centre is a mean and needn't be a level. Weight in a distant band can pull a mark far out, and the centre too.", "The shares of the highest filled and the lowest empty state are means over any states that are degenerate with them. Those within 0.3 eV can differ, since a flatter band nearby can outweigh that state.", "The rest of the states lies in shells that aren't named, such as most elements' outer s, or in no orbital, as between the atoms. Most metals' empty p shells aren't projected on, so their neighbours' counts and shares take in part of that weight.", "The empty d shell of Ba is projected on for the shares, and not for the counts.", "The d shells of Ba and La are wide enough to take in part of the neighbours' states, so their weight in the filled states can be too high.", "The f shell of La is empty in the free atom, so its count is mixed in from other states, and its weight in the filled states depends much on the projection.", "These states are calculated without spin–orbit coupling, which would split Ba 5p, Se 4p and Te 5p.", "The remaining notes are on the crystal's structure and ground state.", "r²SCAN+rVV10 puts Cu's and Ag's filled d levels too high, so such a compound's gap is typically 0.6 to 1.1 eV too narrow, and can close.", "With spin–orbit coupling a gap in r²SCAN+rVV10 is usually too narrow, so it needn't be nearer the real one than the gap without."], "values": {"filled_shells": {"Ba 5p": {"electrons_per_atom": 6.0, "centre_eV": -13.24, "lower_mark_eV": -13.6, "upper_mark_eV": -12.4}, "La 5d": {"electrons_per_atom": 2.0, "centre_eV": null, "lower_mark_eV": null, "upper_mark_eV": -0.9}, "La 4f": {"electrons_per_atom": 0.2, "centre_eV": -1.27, "lower_mark_eV": -3.3, "upper_mark_eV": -0.3}, "Cu 3d": {"electrons_per_atom": 9.8, "centre_eV": -1.75, "lower_mark_eV": -2.8, "upper_mark_eV": -0.7}, "Te 5s": {"electrons_per_atom": 1.8, "centre_eV": -10.36, "lower_mark_eV": -11.0, "upper_mark_eV": -9.1}, "Te 5p": {"electrons_per_atom": 4.9, "centre_eV": -1.97, "lower_mark_eV": -3.5, "upper_mark_eV": -0.6}, "Se 4p": {"electrons_per_atom": 4.9, "centre_eV": -2.81, "lower_mark_eV": -4.2, "upper_mark_eV": -0.9}}, "shares_within_0.3_eV_of_the_valence_band_top_percent": {"Te 5p": 44, "Cu 3d": 28, "Se 4p": 16, "La 4f": 5, "La 5d": 3, "Ba 5d": 2, "the rest": 3}, "shares_within_0.3_eV_of_the_conduction_band_bottom_percent": {"La 5d": 51, "Ba 5d": 30, "Te 5p": 5, "Cu 3d": 4, "Se 4p": 3, "La 4f": 2, "the rest": 6}, "shares_of_the_highest_filled_state_percent": {"Te 5p": 48, "Cu 3d": 26, "Se 4p": 19, "La 4f": 6, "the rest": 1}, "shares_of_the_lowest_empty_state_percent": {"La 5d": 51, "Ba 5d": 31, "Cu 3d": 5, "Se 4p": 3, "Te 5p": 3, "the rest": 6}}, "structure": {"cell": {"a": 4.448, "b": 14.692, "c": 11.268}, "sites": [["Ba", "4c", 0, 0.272, 0.25], ["La", "4a", 0, 0, 0], ["Cu", "4c", 0, 0.5324, 0.25], ["Te", "8f", 0, 0.3542, 0.5698], ["Se", "4c", 0, 0.9379, 0.25]], "relaxed_in": "r²SCAN+rVV10", "starting_structure": "a calculated one from the Open Quantum Materials Database"}, "ground_state": {"method": "r²SCAN+rVV10", "program": "our DFT code", "energy_above_hull_meV_per_atom": 7, "magnetic_order": "none"}, "notes_on_the_results": {"notes": ["Part of La 5d lies far down, among the s bands, which pull its lower mark down to −9.8 eV, and can pull its centre too, which comes out at −2.97 eV, so neither is given as a value.", "The highest energy at which Ba 5p holds most of the states is −13.07 eV, and the next band begins 0.35 eV above that."]}, "run_times": {"this_property": ["Our DFT code, r²SCAN+rVV10 single point with density of states, 2 runs (12 atoms, 108 k-points, 845-point k-mesh for the density of states): 47 to 49 s each on 16 vCPUs (AMD EPYC).", "Of these, the runs added for the analysis of the shells (methods run: r²SCAN+rVV10) used 13 vCPU-minutes.", "Of these, the runs added for the analysis of the band edges (methods run: r²SCAN+rVV10) used 13 vCPU-minutes.", "A calculation may also rest on runs that weren't added for it."]}}